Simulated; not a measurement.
{"formula": "Ta4NiAl", "space_group": "P4/mcc", "property": "optical response and colour of a metal", "method": {"name": "r²SCAN", "program": "dft", "known_error": "In our tests on 21 metals, its reflectance near 633 nm missed the measured one by 4 percentage points in the median, but by 19 to 28 in copper, TiN and AuAl₂, and in an earlier test by 38 in VN."}, "notes": ["The spectrum is that of independent particles, without local fields or spin–orbit coupling. The free electrons' damping isn't calculated, but taken as 0.1 eV. The transitions between bands are smeared by 0.1 eV, and their lifetimes, which would smooth peaks and dips, are left out.", "A reflectance is a flat surface's at normal incidence, and the colour is that of its mirror reflection in daylight. They and ε are means over polarisations. The film is free-standing and has that mean ε, and the sunlight is AM1.5G. The sphere is far smaller than the wavelength, and a value for a range is a mean over photon energy.", "The lowest plasmon is taken as the first energy at which ε₁ rises through zero with an ε₂ under 2, or under 5 if that zero is sharp. The strongest peak of energy loss can lie far higher. Over 8 eV ε₁ often grazes zero, so the plasmon can be many eV wide, and another zero could have counted. Its energy hasn't been tested against measurement."], "structure": {"cell": {"a": 6.292, "c": 4.954}, "sites": [["Ta", "8m", 0.1445, 0.332, 0], ["Ni", "2a", 0, 0, 0.25], ["Al", "2c", 0.5, 0.5, 0.25]], "relaxed_in": "r²SCAN", "starting_structure": "a calculated one from the Alexandria database"}, "values": {"unscreened_plasma_energy_of_free_electrons_eV": 2.3, "least_unscreened_plasma_energy_over_polarisations_eV": 2.01, "polarisation_of_plasmon_and_onset": "along c", "lowest_plasmon_eV": 19.52, "interband_onset_eV": null, "reflectance_percent": {"450 nm": 51, "550 nm": 54, "633 nm": 58, "650 nm": 59}, "permittivity_at_633_nm": {"ε1": 0.25, "ε2": 26}, "interband_ε2": {"0.5 eV": 66, "0.75 eV": 43, "1 eV": 43, "1.25 eV": 38, "1.5 eV": 29, "2 eV": 25, "3 eV": 17, "5 eV": 11}, "colour_CIELAB": {"L*": 79, "a*": 2, "b*": 3, "C*": 3}, "sunlight_absorbed_by_an_opaque_piece_percent": 42, "daylight_through_a_10_nm_film_percent": 20, "width_of_hyperbolic_range_eV": 0.0, "absorption_of_a_small_sphere_in_water_um2_per_um3": {"400 to 700 nm": 12, "700 to 1350 nm": 3.8}, "mean_interband_ε2_from_800_to_2500_nm": 42}, "ground_state": {"method": "r²SCAN", "program": "dft", "energy_above_hull_meV_per_atom": 46, "magnetic_order": "none"}, "notes_on_the_results": {"notes": ["The free electrons' plasma energy is 2.30 eV (2.0 across c and 2.8 along c). The plasmon is given for light polarised along c, where the crystal conducts best. That polarisation's ε₁ first rises through zero at 0.63 eV, but with an ε₂ of 48 that is too damped to count as a plasmon. The lowest zero that is sharp, or has little loss, is the plasmon at 19.52 eV.", "For light polarised along c, the ε₂ of the transitions between bands is already over 1 at 0.3 eV, the lowest energy that is looked at, so no onset is given. A clear window, in which it stays under 1 just above the plasmon, is looked for only where the plasmon lies under 5 eV.", "At 633 nm, by axis, ε is 0.66 + 28i across c and −0.56 + 24i along c.", "The absorption of a small sphere of it in water has no strong, clear peak between 0.5 and 5 eV, but rises to 45 μm² per μm³ by 5 eV. The sphere's plasmon needs ε₁ near −3.5 and a small ε₂.", "From 2.82 eV to 3.49 eV, ε₁ is negative for one polarisation and positive for another, and that is the widest of several such stretches. But to count as hyperbolic it has to be larger in size than ε₂ in both, and no such range is 0.05 eV wide. Within that stretch it comes nearest at 3.16 eV, where ε is 1.4 + 16i across c and −1.7 + 16i along c."]}, "run_times": {"this_property": ["r²SCAN single point with independent-particle optics (12 atoms, 300 k-points, 150-point k-mesh for the optics, 183 bands, k·p interpolation between the k-points): 1.7 min on 4 vCPUs (AMD EPYC)."]}}